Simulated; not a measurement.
{"formula": "La2B3Br", "space_group": "P-6m2", "property": "relaxed structure and formation energy", "method": {"name": "r²SCAN", "program": "dft", "known_error": "On alloys and other crystals with few anions or none in our tests, it missed measured formation enthalpies by 0.05 eV per atom and volumes by 1.5% on average. Its competing phases and elements may have used any of our builds. Put on one zero, their energies agreed within 0.13 meV per atom in nine of ten, but about one magnetic run in fifty ended in another state."}, "notes": ["A learned potential took the relaxation's first steps, and DFT finished it. No distortion of lower symmetry was looked for, except any that an order of spins or orbitals brings, so the crystal may be unstable against one.", "The hull is built from a list of measured and predicted phases of these elements, in the same method. Most of those were relaxed by a learned potential and then loosely by DFT, which in a few left the potential's cell as it was.", "The states at the Fermi level are averaged over about 0.1 eV.", "A label such as La1 counts that element's sites, in the structure's order.", "Our list of phases has no other structure of this formula, so none was compared."], "structure": {"cell": {"a": 7.856, "c": 8.548}, "sites": [["La", "2g", 0, 0, 0.231], ["La", "6n", 0.5005, 0.4995, 0.2177], ["B", "3j", 0.1397, 0.8603, 0], ["B", "3j", 0.263, 0.737, 0], ["B", "3j", 0.7371, 0.2629, 0], ["B", "3j", 0.8606, 0.1394, 0], ["Br", "1d", "1/3", "2/3", 0.5], ["Br", "3k", 0.8306, 0.1694, 0.5]], "relaxed_in": "r²SCAN", "before_relaxation": {"source": "a calculated one from the Materials Project", "space_group": "P-6m2", "cell": {"a": 7.854, "c": 8.548}, "sites": [["La", "2g", 0, 0, 0.2313], ["La", "6n", 0.5002, 0.4998, 0.2176], ["B", "3j", 0.1397, 0.8603, 0], ["B", "3j", 0.2629, 0.7371, 0], ["B", "3j", 0.7369, 0.2631, 0], ["B", "3j", 0.8609, 0.1391, 0], ["Br", "1d", "1/3", "2/3", 0.5], ["Br", "3k", 0.8307, 0.1693, 0.5]]}}, "values": {"formation_energy_eV_per_atom": -0.959, "energy_above_hull_meV_per_atom": 2, "cohesive_energy_eV_per_atom": 5.59, "band_gap_eV": 0.0, "states_at_fermi_level_per_eV_per_atom": 0.45, "unenhanced_sommerfeld_coefficient_mJ_per_K2_per_mol_of_atoms": 1.07, "density_g_per_cm3": 5.67, "volume_Å3_per_atom": 19.03, "magnetic_order": "none", "dimensions_of_bonding": 3, "is_polar": false, "nearest_neighbours_Å": {"B–B": 1.66, "La–B": 2.71, "La–Br": 3.26}, "neighbours": {"La1": "6 B at 2.74 Å, 3 Br at 3.26 Å and 7 La (6 at 3.93 and 1 at 3.95 Å)", "La2": "8 B (4 at 2.71 to 2.72 and 4 at 3.09 to 3.10 Å), 3 Br (2 at 3.30 and 1 at 3.32 Å) and 7 La at 3.72 to 3.94 Å [2 more B at 3.72 to 3.73 Å]", "B1 and B4": "3 B (1 at 1.68 and 2 at 1.90 Å) and 6 La (2 at 2.74 and 4 at 3.09 to 3.10 Å)", "B2 and B3": "3 B at 1.66 to 1.68 Å and 4 La at 2.71 to 2.72 Å", "Br1": "6 La at 3.32 Å", "Br2": "6 La (2 at 3.26 and 4 at 3.30 Å)"}, "lowest_mixture_of_other_formulas": [{"formula": "LaB4", "space_group": "P4/mbm", "share_of_atoms": 0.458, "formation_energy_eV_per_atom": -0.623, "structure_is_from": "the Materials Project"}, {"formula": "La4B4Br5", "space_group": "C2/m", "share_of_atoms": 0.433, "formation_energy_eV_per_atom": -1.557}, {"formula": "La", "share_of_atoms": 0.108}], "energy_above_that_mixture_meV_per_atom": 2}, "notes_on_the_results": {"notes": ["Through its 3 Br, each La shares a face with 1 La, and corners with 12 La (La–Br–La 73 to 141°). That count leaves out B.", "The formation energy is relative to double hcp La, α-rhombohedral B and solid Br₂.", "The relaxed crystal is itself among the listed phases, one from the Materials Project, and the Materials Project or the COD lists a sample in its space group.", "No lower state came from starting with parallel or opposed spins."]}, "run_times": {"relaxation_and_ground_state": ["r²SCAN single point, 2 runs (24 atoms): 26 s (100 k-points, light settings) and 67 s (3×3×3 k-mesh, spin-polarised) on 4 vCPUs (AMD EPYC).", "r²SCAN single point, 12 runs: from 22 s (24 atoms, 294 k-points) to 83 s (24 atoms, 100 k-points, spin-polarised, light settings) on 16 vCPUs (AMD EPYC), summing to 7.7 min.", "r²SCAN relaxation (24 atoms, 5×5×5 k-mesh, 5 steps): 21 s on 16 vCPUs (AMD EPYC).", "r²SCAN single point with band energies (24 atoms, 5×5×5 k-mesh, bands at 72 k-points): 44 s on 16 vCPUs (AMD EPYC).", "Together these used 2.4 vCPU-hours."]}}